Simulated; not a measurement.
{"reaction": "Ta(OEt)5 + H2O → Ta(OH)(OEt)4 + EtOH", "what": "Exchange of OEt in pentaethoxotantalum with H2O, in the gas", "ligands": {"OEt": "ethoxo", "OH": "hydroxo"}, "about": "Each species is calculated as one uncharged molecule in vacuum, in its lowest form found, whatever its form in a real solid, liquid or vapour. Molecules are chosen to fill series, and some have never been made.", "series": ["Exchange of X in TaX5 with H2O, in the gas", "Exchange of OEt in Ta(OEt)5 with a co-reactant, in the gas"], "method": {"program": "The DFT code, in Gaussian basis sets, with all electrons and scalar relativity (X2C).", "structures": "Shapes, conformers and spins were searched with the learned potential OrbMol-v2. The lowest few of each spin were then relaxed in PBE0-D3(BJ), which also gave the harmonic vibrations. That used x2c-TZVPPall on C and H, and the energies' basis on other atoms.", "energies": "Single points on those structures, each with a search for lower electronic states, in x2c-TZVPPall (quadruple zeta from K on) with added diffuse functions, and with no counterpoise correction. Open shells are unrestricted, and so is a singlet where that lowers it. Each species has the spin that is lowest in ωB97M-V, which is the main method. ωB97M(2) is a double hybrid.", "CCSD(T)": "On restricted Hartree–Fock orbitals, in x2c-TZVPPall, plus MP2's change on going to x2c-QZVPPall with added diffuse functions. Hf to Hg instead have cc-pwCVTZ-PP and cc-pwCVQZ-PP, with core potentials. The valence is correlated, with any shells just under it, and the rest is frozen. It isn't extrapolated to a complete basis.", "thermal_terms": "An ideal gas at 1 bar, of rigid rotors with PBE0-D3(BJ)'s unscaled harmonic vibrations. The entropy of modes under about 100 cm⁻¹ is damped by Grimme's formula. Only one conformer counts, so entropies and free energies of floppy molecules are rough. All the methods share these terms, and the spin–orbit shift.", "charges_and_bond_orders": "Intrinsic charges and spin populations come from the DFT code's own form of intrinsic atomic orbitals, and bond orders are Wiberg–Mayer indices in similar orbitals.", "spin_orbit_coupling": "Its shift is that of self-consistent two-component PBE0, in a triple-zeta basis with spin–orbit core potentials on heavy atoms. A light degenerate radical has its first-order lowering instead, and a free F, Cl or Br atom has its hydride's shift plus that lowering (an atom's from the DFT code's built-in PBE atom)."}, "check_against_measurements": "This reaction counts as unchecked, as the check had too few cases like it. On 30 measured exchange enthalpies (nearly all the mean, per ligand, of replacing all of a centre's halides, methyls or hydrides with HF or water), ωB97M-V is off by a mean of 5 kJ/mol (11%), and passes the marks that were set beforehand.", "check_of_the_search": "Of 139 random reactions that were searched again, with 2.5 times the effort and other random starts, 0 of 263 species and 2 of 32 saddles came out over 4 kJ/mol lower. The largest fall in a barrier was 41 kJ/mol (13%). The reaction enthalpies moved by a mean of 0.1 kJ/mol (0.04%). That leaves out 1 whose repeat hadn't ended.", "products_less_reactants": {"enthalpy_at_298_K_kJ_per_mol": {"ωB97M-V": 12.0, "PBE0-D3(BJ)": 11.5, "r²SCAN-D4": 10.7, "ωB97M(2)": 14.4, "CCSD(T)": 16.3}, "agreement": "The 5 values agree on its sign. They span 6 kJ/mol, or 47% of ωB97M-V's.", "its_parts_kJ_per_mol": {"ωB97M-V electronic energy": 10.6, "spin–orbit shift": 0.0, "PBE0-D3(BJ) zero-point energy": 5.4, "heating to 298 K": -4.0}, "PBE0-D3(BJ)_entropy_at_298_K_J_per_mol_K": 27, "ωB97M-V_Gibbs_energy_at_1_bar_kJ_per_mol": {"298 K": 4, "500 K": -3, "700 K": -11}, "D3(BJ)_dispersion's_part_of_PBE0's_value_kJ_per_mol": 9.1}, "barrier": {"path": "One step, in the reactant's spin, in which one molecule of the co-reactant binds to the centre, and passes a hydrogen to the leaving ligand's donor atom. No other mechanism was searched, and one may be faster. Any complex of the two reactants isn't calculated here. Where a Lewis acid meets a base such as NH3 or H2O, the barrier from their complex can be higher by 100 kJ/mol or more.", "search": "It's the lowest found in 48 tries with the learned potential OrbMol-v2, refined in PBE0-D3(BJ). Only the potential's own saddle, which lies close by, was followed downhill to both sides.", "check_against_measurements": "This kind of step is unchecked, as the check had no such case. A check on 9 measured activation energies (of β-hydride elimination from alkyls of B, Al and Ga, and of the decay of SiH4, Si2H6 and GeH4) missed its marks, as only 5 gave a saddle in PBE0. With ωB97M-V added for such saddles, 9 of the same cases give one, and ωB97M-V is off by a mean of 10 kJ/mol (6.3%), and most on Si2H6, whose saddle lies under its products. Its changes between like molecules are 83% off, and too few are clear for a verdict.", "notes": ["The saddle lies below the separate reactants, which first bind to each other.", "In enthalpy the saddle lies below the separate products, so parting those takes more than this barrier."], "from_the_separate_reactants_to_the_saddle_without_tunnelling": {"enthalpy_at_298_K_kJ_per_mol": {"ωB97M-V": -17.9, "PBE0-D3(BJ)": -18.4, "r²SCAN-D4": -25.3, "ωB97M(2)": -16.0}, "agreement": "The 4 values agree on its sign. They span 9 kJ/mol, or 52% of ωB97M-V's.", "its_parts_kJ_per_mol": {"ωB97M-V electronic energy": -13.4, "spin–orbit shift": 0.5, "PBE0-D3(BJ) zero-point energy": 1.5, "heating to 298 K": -6.4}, "PBE0-D3(BJ)_entropy_at_298_K_J_per_mol_K": -169, "ωB97M-V_Gibbs_energy_at_1_bar_kJ_per_mol": {"298 K": 33, "500 K": 66, "700 K": 99}, "D3(BJ)_dispersion's_part_of_PBE0's_value_kJ_per_mol": -15.3}, "saddle_in_PBE0-D3(BJ)": {"imaginary_wavenumber_cm⁻¹": 825, "breaking": [{"bond": "O–H", "length_Å": 1.198, "order": 0.42}, {"bond": "Ta–O", "length_Å": 2.174, "order": 0.4}], "forming": [{"bond": "O–H", "length_Å": 1.215, "order": 0.4}, {"bond": "Ta–O", "length_Å": 2.213, "order": 0.38}], "moving_hydrogen's_intrinsic_charge_e": 0.37, "centre's_intrinsic_charge_e": 1.82, "atoms_Å": "Ta 0.000 0.000 0.000; C -2.663 -2.624 -0.945; C -2.443 -1.247 -1.532; O -1.144 -0.798 -1.287; H -3.675 -2.973 -1.165; H -1.950 -3.337 -1.361; H -2.531 -2.598 0.137; H -2.603 -1.264 -2.616; H -3.161 -0.541 -1.098; C -0.538 -2.510 3.033; C 0.660 -1.996 2.268; O 0.298 -1.585 0.982; H -0.997 -3.352 2.511; H -1.291 -1.727 3.141; H -0.241 -2.842 4.030; H 1.415 -2.784 2.175; H 1.121 -1.153 2.798; C 0.306 1.895 3.661; C 0.568 2.203 2.202; O 0.703 1.042 1.451; H -0.619 1.326 3.786; H 1.121 1.302 4.081; H 0.216 2.817 4.240; H 1.490 2.791 2.110; H -0.238 2.822 1.787; C 3.110 1.882 -0.623; C 2.692 0.742 -1.523; O 1.492 0.154 -1.118; H 2.346 2.662 -0.612; H 3.255 1.535 0.400; H 4.046 2.316 -0.983; H 2.570 1.096 -2.553; H 3.462 -0.037 -1.538; C -0.340 2.421 -2.835; C -1.431 2.272 -1.802; O -0.908 1.899 -0.544; H -0.760 2.775 -3.779; H 0.410 3.140 -2.502; H 0.152 1.464 -3.016; H -2.161 1.529 -2.142; H -1.961 3.222 -1.677; O -1.941 0.480 0.947; H -1.694 1.424 0.251; H -1.894 0.710 1.876"}}, "rates": {"method": "Transition-state theory for this one path, with no tunnelling or recrossing, for a free precursor molecule in 100 Pa of the co-reactant. It's capped where the step or its reverse would outrun the collisions of hard spheres 5 Å across. Where the two bind by over about 90 kJ/mol, most of the precursor can be held as their complex, and reacts more slowly than this. It's the forward rate alone, in the high-pressure limit, so a small molecule at a reactor's pressure can be far slower, and a surface far faster. The rates aren't checked against measurements, and an error of 10 kJ/mol changes one 8-fold at 300 °C. The methods share their entropies, whose error can be tenfold too, and isn't in the spread.", "200 °C": {"log10_of_the_rate_per_s": {"ωB97M-V": 3.2, "PBE0-D3(BJ)": 3.2, "r²SCAN-D4": 4.0, "ωB97M(2)": 3.0}, "spread_across_methods_in_powers_of_ten": 1.0, "in_ωB97M-V": {"set_by": "the saddle", "ΔH_kJ_per_mol": -18, "log10_of_the_prefactor_of_exp(−ΔH/RT)_per_s": 1.2}}, "300 °C": {"log10_of_the_rate_per_s": {"ωB97M-V": 2.9, "PBE0-D3(BJ)": 3.0, "r²SCAN-D4": 3.6, "ωB97M(2)": 2.8}, "spread_across_methods_in_powers_of_ten": 0.8, "in_ωB97M-V": {"set_by": "the saddle", "ΔH_kJ_per_mol": -18, "log10_of_the_prefactor_of_exp(−ΔH/RT)_per_s": 1.3}}, "400 °C": {"log10_of_the_rate_per_s": {"ωB97M-V": 2.8, "PBE0-D3(BJ)": 2.8, "r²SCAN-D4": 3.4, "ωB97M(2)": 2.6}, "spread_across_methods_in_powers_of_ten": 0.7, "in_ωB97M-V": {"set_by": "the saddle", "ΔH_kJ_per_mol": -17, "log10_of_the_prefactor_of_exp(−ΔH/RT)_per_s": 1.5}}}, "species": [{"species": "Ta(OEt)5", "name": "pentaethoxotantalum", "formula": "C10H25O5Ta", "spin": "singlet", "starts_relaxed": {"by the learned potential": 56, "by DFT, until clearly higher": 2}, "in_PBE0-D3(BJ)": {"bonds_to_the_centre": [{"ligand": "OEt", "count": 4, "distances_Å": {"Ta–O": 1.912}, "bond_order": 0.9, "relaxed_force_constant_N_per_m": 333, "ligand's_intrinsic_charge_e": -0.38}, {"ligand": "OEt", "count": 1, "distances_Å": {"Ta–O": 1.892}, "bond_order": 0.94, "relaxed_force_constant_N_per_m": 379, "ligand's_intrinsic_charge_e": -0.35}], "angles_degrees": {"O–Ta–O": [86, 87, 90, 91, 92, 95, 119, 122, 173]}, "centre's_charge_e": {"intrinsic": 1.83, "Bader": 3.01}, "dipole_moment_D": 1.16, "highest_filled_level_eV": -7.57, "orbital_gap_eV": 7.32, "zero_point_energy_kJ_per_mol": 924.0, "entropy_at_298_K_J_per_mol_K": 685, "strongest_harmonic_infrared_bands_[cm⁻¹,km/mol]": [[570, 363], [1106, 243], [1143, 671], [1175, 997], [3126, 249]], "atoms_Å": "Ta 0.000 0.000 0.000; C -3.461 -1.423 0.446; C -2.456 -1.678 -0.654; O -1.619 -0.565 -0.845; H -4.126 -2.281 0.567; H -2.953 -1.248 1.397; H -4.068 -0.545 0.217; H -1.851 -2.560 -0.418; H -2.972 -1.873 -1.600; C 1.082 -3.160 2.527; C -0.114 -2.308 2.164; O 0.096 -1.640 0.961; H 1.972 -2.538 2.639; H 1.277 -3.900 1.750; H 0.904 -3.684 3.469; H -0.306 -1.566 2.950; H -1.010 -2.937 2.079; C -1.713 2.417 2.397; C -0.246 2.201 2.104; O -0.003 0.878 1.699; H -2.312 2.247 1.500; H -2.056 1.730 3.172; H -1.891 3.440 2.739; H 0.352 2.391 3.002; H 0.091 2.895 1.326; C 1.859 -0.206 -3.310; C 2.291 0.387 -1.990; O 1.639 -0.241 -0.913; H 2.072 -1.276 -3.341; H 0.786 -0.065 -3.459; H 2.386 0.276 -4.136; H 3.368 0.259 -1.846; H 2.071 1.461 -1.967; C -0.738 3.084 -2.757; C -1.263 2.503 -1.462; O -0.311 1.687 -0.857; H -1.489 3.729 -3.219; H 0.160 3.677 -2.576; H -0.489 2.288 -3.460; H -2.167 1.909 -1.651; H -1.538 3.313 -0.775"}}, {"species": "H2O", "name": "water", "formula": "H2O", "smiles": "O", "spin": "singlet"}, {"species": "Ta(OH)(OEt)4", "name": "tetraethoxo(hydroxo)tantalum", "formula": "C8H21O5Ta", "spin": "singlet", "starts_relaxed": {"by the learned potential": 48, "by DFT, until clearly higher": 2}, "in_PBE0-D3(BJ)": {"bonds_to_the_centre": [{"ligand": "OH", "count": 1, "distances_Å": {"Ta–O": 1.939}, "bond_order": 0.88, "relaxed_force_constant_N_per_m": 333, "ligand's_intrinsic_charge_e": -0.42}, {"ligand": "OEt", "count": 1, "distances_Å": {"Ta–O": 1.886}, "bond_order": 0.95, "relaxed_force_constant_N_per_m": 388, "ligand's_intrinsic_charge_e": -0.34}, {"ligand": "OEt", "count": 3, "distances_Å": {"Ta–O": 1.908}, "bond_order": 0.91, "relaxed_force_constant_N_per_m": 341, "ligand's_intrinsic_charge_e": -0.36}], "angles_degrees": {"O–Ta–O": [84, 88, 90, 93, 96, 118, 119, 123, 170]}, "centre's_charge_e": {"intrinsic": 1.85, "Bader": 3.01}, "dipole_moment_D": 0.87, "highest_filled_level_eV": -7.67, "orbital_gap_eV": 7.29, "zero_point_energy_kJ_per_mol": 775.6, "entropy_at_298_K_J_per_mol_K": 631, "strongest_harmonic_infrared_bands_[cm⁻¹,km/mol]": [[935, 172], [1106, 176], [1143, 374], [1176, 947], [3126, 186]], "atoms_Å": "Ta 0.000 0.000 0.000; O -0.341 1.280 -1.416; H -1.016 1.937 -1.243; C 3.386 1.601 0.828; C 2.774 0.289 1.258; O 1.368 0.358 1.249; H 3.068 2.410 1.488; H 4.476 1.538 0.857; H 3.083 1.849 -0.191; H 3.087 0.034 2.276; H 3.099 -0.518 0.593; C 3.095 -0.671 -2.738; C 1.598 -0.835 -2.604; O 1.206 -0.760 -1.268; H 3.409 0.302 -2.354; H 3.620 -1.447 -2.178; H 3.394 -0.740 -3.786; H 1.075 -0.052 -3.166; H 1.288 -1.803 -3.016; C -1.621 -2.941 -1.783; C -0.776 -2.907 -0.530; O -0.902 -1.676 0.135; H -1.538 -3.913 -2.275; H -1.294 -2.173 -2.487; H -2.671 -2.763 -1.545; H 0.276 -3.086 -0.777; H -1.093 -3.693 0.163; C -3.630 1.316 0.252; C -2.770 0.690 1.330; O -1.414 0.764 1.022; H -4.687 1.249 0.521; H -3.490 0.801 -0.701; H -3.382 2.371 0.119; H -2.938 1.196 2.287; H -3.042 -0.365 1.460"}}, {"species": "EtOH", "name": "ethanol", "formula": "C2H6O", "smiles": "CCO", "spin": "singlet"}], "run_times": ["search over shapes, conformers and spins, with the learned potential OrbMol-v2, 4 runs (3 to 41 atoms): 13 to 903 s each on 4 vCPUs (AMD EPYC).", "PBE0-D3(BJ) relaxations and vibrations, in the DFT code, 2 runs (35 to 41 atoms): 757 to 884 s each on 16 vCPUs (AMD EPYC).", "single points in four functionals, with PBE0's charges and bond orders, in the DFT code, 3 runs (35 to 44 atoms): 231 to 430 s each on 16 vCPUs (AMD EPYC).", "PBE0-D3(BJ) relaxations and vibrations, in the DFT code, 2 runs (3 to 9 atoms): 7 to 13 s each on 4 vCPUs (AMD EPYC).", "single points in four functionals, with PBE0's charges and bond orders, in the DFT code, 2 runs (3 to 9 atoms): 13 to 28 s each on 4 vCPUs (AMD EPYC).", "PBE0 single points without and with spin–orbit coupling, in the DFT code, 3 runs (35 to 44 atoms): 17 to 41 s each on 16 vCPUs (AMD EPYC).", "CCSD(T) in a triple-zeta basis, and MP2 in a quadruple-zeta one, in the DFT code, 2 runs (35 to 41 atoms): 79 to 208 s each on one H200.", "PBE0 single points without and with spin–orbit coupling, in the DFT code, 2 runs (3 to 9 atoms): 3 to 4 s each on 4 vCPUs (AMD EPYC).", "CCSD(T) in a triple-zeta basis, and MP2 in a quadruple-zeta one, in the DFT code (3 atoms): 3 s on 4 vCPUs (AMD EPYC).", "CCSD(T) in a triple-zeta basis, and MP2 in a quadruple-zeta one, in the DFT code (9 atoms): 7 s on 8 vCPUs (AMD EPYC).", "search for the saddle point, with the learned potential OrbMol-v2 (44 atoms): 2,815 s on 4 vCPUs (AMD EPYC).", "PBE0-D3(BJ) saddle search and vibrations, in the DFT code (44 atoms): 2,829 s on 16 vCPUs (AMD EPYC)."]}